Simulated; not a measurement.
{"formula": "SrMnGe2S6", "space_group": "C2/c", "property": "altermagnetism and spin splitting", "method": {"name": "r²SCAN+rVV10", "program": "dft", "known_error": "Its classing of a given order agreed with a second analysis for all 137 antiferromagnets in our tests, so it is as sure as the calculated order and structure."}, "notes": ["The remaining notes are on the crystal's structure and ground state.", "Without a U, the gap in r²SCAN+rVV10 of a compound with moments on an open d shell can be several times too narrow.", "r²SCAN+rVV10 can choose the wrong magnetic order, or give one to a crystal that really has none."], "structure": {"cell": {"a": 12.637, "b": 12.204, "c": 6.786, "beta": 109.22}, "sites": [["Sr", "4e", 0, 0.1241, 0.25], ["Mn", "4e", 0, 0.7651, 0.25], ["Ge", "8f", 0.198, 0.4262, 0.2104], ["S", "8f", 0.1171, 0.0793, 0.6883], ["S", "8f", 0.1334, 0.2661, 0.081], ["S", "8f", 0.1324, 0.4345, 0.4862]], "relaxed_in": "r²SCAN+rVV10", "starting_structure": "a calculated one from the Alexandria database"}, "values": {"is_altermagnet": false, "largest_spin_moment_within_a_sphere_μB": 4.15}, "ground_state": {"method": "r²SCAN+rVV10", "program": "dft", "energy_above_hull_meV_per_atom": 109, "magnetic_order": "antiferromagnetic"}, "notes_on_the_results": {"notes": ["In the calculated order, spins are opposed in all of the Mn–Mn pairs at 6.12 Å and in all at 6.66 Å. The real crystal's pattern can be another.", "It isn't an altermagnet, since an inversion takes one spin's atoms to the other's, which makes the two spins' bands the same at every k-point. None of the orders that were searched is one."]}}